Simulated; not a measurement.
{"formula": "Y3Pd3Ga8", "space_group": "C2/m", "property": "relaxed structure and formation energy", "method": {"name": "r²SCAN", "program": "dft", "known_error": "On alloys and other crystals with few anions or none in our tests, it missed measured formation enthalpies by 0.05 eV per atom and volumes by 1.5% on average. Its competing phases and elements may have used any of our builds. Put on one zero, their energies agreed within 0.13 meV per atom in nine of ten, but about one magnetic run in fifty ended in another state."}, "notes": ["A learned potential took the relaxation's first steps, and DFT finished it. No distortion of lower symmetry was looked for, except any that an order of spins or orbitals brings, so the crystal may be unstable against one.", "The hull is built from a list of measured and predicted phases of these elements, in the same method. Most of those were relaxed by a learned potential and then loosely by DFT, which in a few left the potential's cell as it was.", "In our tests the cohesive energies of 22 transition metals missed by 0.4 eV per atom on average, and a compound carries its elements' errors in proportion.", "The states at the Fermi level are averaged over about 0.1 eV.", "A label such as Y1 counts that element's sites, in the structure's order.", "The formation energy is relative to hcp Y (ferromagnetic in r²SCAN, unlike the real metal; the moments lower that metal by about 40 meV per Y atom), fcc Pd (ferromagnetic in r²SCAN, unlike the real metal; the moments lower that metal by about 10 meV per Pd atom) and α-Ga."], "structure": {"cell": {"a": 15.606, "b": 4.283, "c": 9.379, "beta": 126.1}, "sites": [["Y", "2a", 0, 0, 0], ["Y", "4i", 0.294, 0, 0.2938], ["Pd", "2c", 0, 0, 0.5], ["Pd", "4i", 0.3513, 0, 0.9912], ["Ga", "4i", 0.1413, 0, 0.428], ["Ga", "4i", 0.1481, 0, 0.8668], ["Ga", "4i", 0.3447, 0, 0.7165], ["Ga", "4i", 0.4985, 0, 0.3208]], "relaxed_in": "r²SCAN", "before_relaxation": {"source": "a calculated one from the Alexandria database", "space_group": "C2/m", "cell": {"a": 15.681, "b": 4.326, "c": 9.492, "beta": 126.25}, "sites": [["Y", "2a", 0, 0, 0], ["Y", "4i", 0.2943, 0, 0.2938], ["Pd", "2c", 0, 0, 0.5], ["Pd", "4i", 0.351, 0, 0.9902], ["Ga", "4i", 0.1421, 0, 0.4286], ["Ga", "4i", 0.1477, 0, 0.8659], ["Ga", "4i", 0.346, 0, 0.719], ["Ga", "4i", 0.4982, 0, 0.3208]]}}, "values": {"formation_energy_eV_per_atom": -0.743, "energy_above_hull_meV_per_atom": 32, "cohesive_energy_eV_per_atom": 4.13, "band_gap_eV": 0.0, "states_at_fermi_level_per_eV_per_atom": 0.32, "unenhanced_sommerfeld_coefficient_mJ_per_K2_per_mol_of_atoms": 0.75, "density_g_per_cm3": 7.5, "volume_Å3_per_atom": 18.09, "magnetic_order": "none", "dimensions_of_bonding": 3, "is_polar": false, "nearest_neighbours_Å": {"Pd–Ga": 2.52, "Ga–Ga": 2.61, "Y–Ga": 3.01, "Y–Pd": 3.12}, "neighbours": {"Y1": "4 Pd at 3.12 Å, 8 Ga (4 at 3.15, 2 at 3.21 and 2 at 3.25 Å) and 2 Y at 3.71 Å [4 more Ga at 3.70 Å]", "Y2": "11 Ga at 3.01 to 3.56 Å, 5 Pd (2 at 3.12, 2 at 3.37 and 1 at 3.44 Å) and 1 Y at 3.71 Å", "Pd1": "8 Ga (2 at 2.66, 4 at 2.71 and 2 at 2.79 Å) and 4 Y at 3.37 Å", "Pd2": "5 Ga (3 at 2.52, 1 at 2.54 and 1 at 2.66 Å) and 4 Y at 3.12 Å", "Ga1": "5 Ga (2 at 2.61, 1 at 2.70 and 2 at 2.82 Å), 1 Pd at 2.66 Å and 4 Y (2 at 3.05, 1 at 3.25 and 1 at 3.28 Å)", "Ga2": "4 Pd (2 at 2.52, 1 at 2.66 and 1 at 2.79 Å), 2 Ga at 2.86 Å and 4 Y (2 at 3.05, 1 at 3.21 and 1 at 3.24 Å)", "Ga3": "1 Pd at 2.52 Å, 4 Ga (2 at 2.61, 1 at 2.67 and 1 at 2.70 Å) and 4 Y (2 at 3.01 and 2 at 3.15 Å)", "Ga4": "3 Pd (1 at 2.54 and 2 at 2.71 Å), 5 Ga (1 at 2.67, 2 at 2.82 and 2 at 2.86 Å) and 2 Y at 3.05 and 3.12 Å"}, "shortest_distances_of_other_pairs_Å": {"Pd–Pd": 3.9}, "lowest_mixture_of_other_formulas": [{"formula": "Y6Pd5Ga17", "space_group": "C2/m", "share_of_atoms": 0.667, "formation_energy_eV_per_atom": -0.747, "structure_is_from": "the Materials Project"}, {"formula": "Y2Pd3Ga5", "space_group": "Ibam", "share_of_atoms": 0.238, "formation_energy_eV_per_atom": -0.82, "structure_is_from": "Alexandria"}, {"formula": "YPdGa2", "space_group": "Cmcm", "share_of_atoms": 0.095, "formation_energy_eV_per_atom": -0.857, "structure_is_from": "the Materials Project"}], "energy_above_that_mixture_meV_per_atom": 32}, "notes_on_the_results": {"notes": ["Another structure of this formula, one from Alexandria in space group Immm, lies 32 meV per atom below the crystal. That structure has a formation energy of −0.776 eV per atom and 18.0 Å³ per atom, and is listed with 14 atoms in its primitive cell. On its own mesh of k-points, that structure's gap is zero in r²SCAN.", "No lower state came from starting with parallel or opposed spins."]}, "run_times": {"relaxation_and_ground_state": ["The learned potential PET-MAD, first guess at the structure, which DFT may not use (14 atoms): 14 s on 4 vCPUs (AMD EPYC).", "r²SCAN single point, 5 runs (14 atoms): from 11 s (40 k-points, spin-polarised) to 30 s (160 k-points, light settings) on 4 vCPUs, summing to 2.0 min.", "r²SCAN single point, 9 runs: from 9 s (14 atoms, 400 k-points) to 69 s (28 atoms, 72 k-points, spin-polarised, light settings) on 16 vCPUs, summing to 4.0 min.", "r²SCAN relaxation (14 atoms, 144 k-points, 5 steps): 7 s on 16 vCPUs (AMD EPYC).", "r²SCAN single point with band energies (14 atoms, 200 k-points, bands at 270 k-points): 10 s on 16 vCPUs (AMD EPYC).", "Together these used 78 vCPU-minutes."]}}